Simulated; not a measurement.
{"formula": "Ba2P2S6", "space_group": "P2_1/c", "property": "point defect", "of": {"defect": "Se on S's site", "site": ["S", "4e", 0.3136, 0.5265, 0.2508]}, "method": {"name": "r²SCAN+rVV10 supercell at one k-point, searched from several starting structures in PBEsol, corrected for its size, and set against HSE06's band edges", "program": "VASP 6.6.1, with our DFT code for the band edges and the permittivity, and pydefect 0.10.1 for the correction", "known_error": "This sort of defect wasn't checked systematically, but donors' levels deeper than 0.1 eV were 0.4 eV from measured ones on average, and anion vacancies' 0.6 eV; formation energies were 0.5 eV off for Schottky and Frenkel pairs, nearly all in halides, and a like calculation of neutral oxygen vacancies was 0.8 eV off."}, "notes": ["Charges from +2 to −2 were calculated, in a supercell of 60 atoms whose images lie 10.1 Å apart. There, at one mean-value k-point, away from Γ, VASP relaxed 18 defect structures with PBEsol, and then, with r²SCAN+rVV10, the best at each charge that the defect held. A relaxation stops, often at its first step in the second functional, once it is predicted to gain under 4 meV more in the first or 8 meV in the second, and that gain is counted. One that runs out of steps may have up to 50 meV left. The size correction (after Kumagai and Oba) uses a static permittivity of 8.2 to 9.1 by axis. Of three sites it is on the one that is lowest at a charge of 0, by 0.00 and 0.05 eV in PBEsol. Its other charges were started only there, and on another site its levels may differ.", "An electron that might trap itself beside it wasn't sought. Only the nearest neighbours are listed, so longer bonds may be left out. HSE06 often makes so wide a gap too narrow, by a few tenths of an eV or, in the widest, by over 2 eV, so levels may lie further from one edge or both than is given, and one just inside the true gap may be missed. The edges' error also passes into the formation energies of charged states, and of those with a shallow or localised carrier.", "The remaining notes are on the crystal's structure and ground state.", "The gap in r²SCAN+rVV10 is typically 20 to 30% too narrow, by our tests."], "caution": "Some of these results are doubtful; see the notes after them.", "values": {"host_band_gap_eV": 4.3, "stable_charges": [0], "further_charges_may_be_stable": true, "transition_levels": [], "formation_energy_with_fermi_level_at_valence_band_top_eV": {"0": 0.05}, "formation_energy_with_fermi_level_in_mid_gap_eV": 0.05, "growth_for_these_energies": {"favours_the_defect": "most", "chemical_potentials_from_elements_at_0_K_eV": {"Se": 0.0, "S": -0.31}, "in_equilibrium_with": ["solid Ba₂P₂Se₆ from the Materials Project"]}}, "structure": {"cell": {"a": 6.738, "b": 7.568, "c": 11.951, "beta": 123.17}, "sites": [["Ba", "4e", 0.2103, 0.0932, 0.2497], ["P", "4e", 0.1067, 0.6154, 0.061], ["S", "4e", 0.1369, 0.2054, 0.9622], ["S", "4e", 0.283, 0.7023, 0.9784], ["S", "4e", 0.3136, 0.5265, 0.2508]], "relaxed_in": "r²SCAN+rVV10", "starting_structure": "a measured one from the Crystallography Open Database"}, "ground_state": {"method": "r²SCAN+rVV10", "program": "our DFT code", "energy_above_hull_meV_per_atom": 0, "magnetic_order": "none"}, "notes_on_the_results": {"notes": ["Aligned by the mean electrostatic potential, HSE06's valence-band top lies 0.43 eV below r²SCAN+rVV10's, and its conduction-band bottom 0.29 eV above r²SCAN+rVV10's, whose gap is 3.57 eV with the supercell's settings. Unless it is said below, a deep level stays put while those edges move, so its depth changes by that edge's shift.", "At a charge of 0, it has 1 P at 2.18 Å, where S had 1 P at 2.02 Å. At a charge of −2, it has 1 P at 2.77 Å, 3 Ba at 3.07 to 3.25 Å and 2 S at 3.26 Å, where S had 1 P at 2.02 Å and 1 Ba at 3.25 Å, and lies 0.7 Å off the site. At a charge of +1 the defect has the localised hole. 52% of its orbital is on one Se, with 24% on one S nearby. The Se's bond to P, of 2.18 Å, lengthens by 0.03 Å, and its 3 bonds to Ba, of 3.31 to 3.57 Å, lengthen by between 0.08 and 0.17 Å.", "At a charge of +2 it or the atoms near it can rearrange, but the best such structure that was found misses being stable by 0.57 eV where it comes nearest: it has 1 P at 2.26 Å and 1 S at 2.33 Å, where S had 1 P at 2.02 Å, and lies 0.7 Å off the site.", "The following capture's numbers are only for information, and aren't settled, since the energy of one of its two charges isn't. At a charge of −2 the defect can capture a hole from the valence-band top, which frees 3.71 eV. The atoms then move, by 6.3 amu^½ Å in mass-weighted distance, and give 0.86 eV to phonons, so the emission peaks at 2.85 eV. Of that relaxation, 0.16 eV is the correction for the cell's size, mostly for the ions' polarisation beyond it. The motion and its forces are only those within the cell. By the forces that set off that motion, the phonons' mean energy is 25 meV, and so the Huang–Rhys factor is 35. That makes the band 0.35 eV wide at half its height in the cold, and 0.52 eV at 300 K. The two states' parabolas cross 2.4 eV up, which is the classical barrier to capture without light. Any error in HSE06's gap passes into these energies. This capture is at the level (−1/−2), 3.71 eV above the valence-band top and 0.59 eV below the conduction-band bottom. That isn't among the levels above, since the state at a charge of −1 misses being stable by 0.08 eV where it comes nearest. In that state, with one unpaired electron and 86% of the atoms' spin on one Se, one P and two S, it has 1 P at 2.37 Å, where S had 1 P at 2.02 Å, and lies 0.4 Å off the site.", "At a charge of −2, but for the move of the conduction-band bottom to HSE06's, electrons are bound hardly more deeply than in the perfect crystal, if at all, and may lie on the host. So that charge isn't counted. A hole traps itself beside it by 0.35 eV, and in the perfect crystal by perhaps 0.21 eV, so the defect hardly binds it, and the energy and levels at a charge of +1 aren't counted. Whether a charge more negative than 0 is stable isn't known, since that turns on an energy that this method can't give.", "These numbers aren't settled, and are only for information. With the Fermi level at the valence-band top, the formation energy came out at 0.27 eV at a charge of +2, −0.30 eV at +1, 3.91 eV at −1 and 7.62 eV at −2. A localised carrier's energy is from an orbital of the distorted cell without it, and moves with its band edge from r²SCAN to HSE06. Counted from the valence-band top, the runs put the level (+1/0) at 0.35 eV and the level (0/−2) at 3.79 eV."]}, "run_times": {"this_property": ["Our DFT code, r²SCAN single point (20 atoms, 24 k-points): 14 s on 4 vCPUs (AMD EPYC).", "Our DFT code, r²SCAN single point (20 atoms, 72 k-points): 11 s on 16 vCPUs (AMD EPYC).", "Our DFT code, r²SCAN single point with band energies, 2 runs (20 atoms, 24 k-points): 9 s (bands at 31 k-points) and 14 s (bands at 52 k-points) on 16 vCPUs (AMD EPYC).", "Our DFT code, r²SCAN single point with band energies (20 atoms, 36 k-points, bands at 4 k-points): 16 s on 4 vCPUs (AMD EPYC).", "Our DFT code, HSE06 single point with band energies (20 atoms, 12 k-points, bands at 5 k-points): 3.0 min on 16 vCPUs (AMD EPYC).", "Our DFT code, r²SCAN DFPT Γ-point phonons, permittivity and Born charges with their ground state (20 atoms, 24 k-points, further k-points of its own for the field's response): 62 s on 16 vCPUs (AMD EPYC).", "pydefect, finite-size charge corrections, 31 runs: 2 to 8 s each on 4 vCPUs, summing to 1.8 min.", "Its runs, timed or not, include those on the perfect crystal, and any on an element, but not those behind its hull of competing phases."]}}